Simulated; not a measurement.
{"formula": "C21H14F2O2", "space_group": "P-1", "property": "spin–orbit splittings at the band edges", "method": {"name": "r²SCAN with spin–orbit coupling", "program": "dft", "known_error": "In our tests on 11 semiconductors with no atom heavier than tellurium, r²SCAN's split-off energies were typically 5% under the measured ones (in Carrier and Wei, arXiv:cond-mat/0403409), while its gaps are usually too narrow, and its spin splittings have had only one test against measurement (Sakano et al., arXiv:1205.3005)."}, "notes": ["The bands, and so the gap, were made self-consistent with spin–orbit coupling, with no atom moved.", "The crystal has an inversion, which with time reversal keeps every level twofold, so no band's spins are split.", "Coordinates of k are in the reciprocal axes of the conventional cell.", "The remaining notes are on the crystal's structure and ground state.", "In a crystal of molecules, the gap in r²SCAN+rVV10 was typically 35 to 45% narrower than by G₀W₀ in our tests."], "values": {"r²SCAN_gap_without_the_coupling_eV": 2.39, "r²SCAN_gap_with_the_coupling_eV": 2.39, "valence_top_at": "zone-boundary point k = (0, 0.5, −0.5)", "conduction_bottom_at": "zone-boundary point k = (0.5, 0, 0)", "valence_spin_splitting_meV": 0, "valence_spin_splitting_coefficient_α_eV_Å": 0, "conduction_spin_splitting_meV": 0, "conduction_spin_splitting_coefficient_α_eV_Å": 0}, "structure": {"cell": {"a": 7.828, "b": 9.775, "c": 10.845, "alpha": 99.67, "beta": 99.16, "gamma": 107.73}, "sites": [["C", "2i", 0.0042, -0.0007, 0.2425], ["C", "2i", 0.0179, 0.4467, 0.3309], ["C", "2i", 0.0003, 0.659, 0.5972], ["C", "2i", 0.056, 0.8653, 0.9176], ["C", "2i", 0.0597, 0.1192, 0.1854], ["C", "2i", 0.0777, 0.8773, 0.4253], ["C", "2i", 0.1347, 0.9932, 0.3547], ["C", "2i", 0.139, 0.5455, 0.7426], ["C", "2i", 0.1712, 0.1069, 0.8077], ["C", "2i", 0.1741, 0.7567, 0.5979], ["C", "2i", 0.2023, 0.8647, 0.52], ["C", "2i", 0.2279, 0.9732, 0.9644], ["C", "2i", 0.2883, 0.094, 0.9119], ["C", "2i", 0.298, 0.6188, 0.1177], ["C", "2i", 0.3135, 0.6427, 0.7475], ["C", "2i", 0.3301, 0.7483, 0.6757], ["C", "2i", 0.3561, 0.4977, 0.0989], ["C", "2i", 0.359, 0.7215, 0.235], ["C", "2i", 0.4663, 0.4217, 0.6817], ["C", "2i", 0.4748, 0.6998, 0.3354], ["C", "2i", 0.4772, 0.4801, 0.1989], ["H", "2i", 0.0136, 0.7737, 0.963], ["H", "2i", 0.0634, 0.1973, 0.6006], ["H", "2i", 0.1223, 0.3327, 0.4587], ["H", "2i", 0.1509, 0.523, 0.3302], ["H", "2i", 0.1962, 0.2001, 0.2236], ["H", "2i", 0.2189, 0.2013, 0.7667], ["H", "2i", 0.2062, 0.6337, 0.039], ["H", "2i", 0.3422, 0.9418, 0.5384], ["H", "2i", 0.3131, 0.4186, 0.0075], ["H", "2i", 0.3163, 0.8174, 0.248], ["H", "2i", 0.3773, 0.4397, 0.6034], ["H", "2i", 0.4233, 0.1755, 0.9525], ["H", "2i", 0.4666, 0.8225, 0.6788], ["H", "2i", 0.4773, 0.2222, 0.5721], ["O", "2i", 0.2911, 0.0862, 0.3882], ["O", "2i", 0.4672, 0.6404, 0.8275], ["F", "2i", 0.1239, 0.4425, 0.8124], ["F", "2i", 0.3399, 0.9611, 0.0666]], "relaxed_in": "r²SCAN+rVV10", "starting_structure": "a measured one from the Crystallography Open Database"}, "ground_state": {"method": "r²SCAN+rVV10", "program": "dft", "energy_above_hull_meV_per_atom": 255, "magnetic_order": "none"}, "notes_on_the_results": {"notes": ["Without the coupling, neither edge is a threefold level that lies clear of the other bands, so no split-off energy is given.", "The remaining notes are on the crystal's structure and ground state.", "Its volume ends 8% smaller than in the measured structure from which it began. The calculation leaves out thermal and zero-point expansion."]}, "run_times": {"this_property": ["r²SCAN single point, 2 runs (78 atoms): 9 s (18 k-points) and 30 s (60 k-points) on 16 vCPUs (AMD EPYC).", "r²SCAN single point with band energies, 3 runs (78 atoms, 18 k-points): from 16 s (bands at 15 k-points) to 27 s (bands at 59 k-points) on 16 vCPUs (AMD EPYC), summing to 69 s.", "r²SCAN+SOC single point with band energies (78 atoms, 18 k-points, with a search for the band edges over many further k-points): 26 s on 16 vCPUs (AMD EPYC).", "Together these used 36 vCPU-minutes."]}}